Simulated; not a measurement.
{"material": "PtPb₄ on BeTe(110)", "family": "metallic compounds on III–V and II–VI semiconductors", "design": {"semiconductor": "BeTe", "face": "(110)", "contact": "PtPb4"}, "name": "PtPb₄ on BeTe(110)", "semiconductor": "BeTe", "semiconductor_face": "(110)", "contact": "PtPb4", "contact_structure": "relaxed from COD 1539051", "contact_space_group": "P4/nbm", "spin": "none, so any magnetic order is left out", "terminating_element": null, "segregated_element": null, "method": "Periodic cells of alternating semiconductor and contact, each with two interfaces and its own orientation of the contact, which takes the strain. The learned potential PET-MAD chose each cell's endings and arrangement. Our DFT code then relaxed all but the semiconductor's middle in r²SCAN (PAW, 480 eV). A barrier joins r²SCAN's Fermi level to the bulk's HSE06 band edges through the electrostatic potential in that middle, with spin–orbit coupling in the valence edge. It and the interface energy are means of the cell's two interfaces. The interface energy is against the bulk semiconductor and the strained contact, whose strain energy is the learned potential's, at the chemical potentials given, and against the pure element for any added atoms. A relaxation has settled once its forces are under 0.12 eV/Å and the next step promises under 0.03 eV, or once they are under 0.35 eV/Å and two steps have gained under 0.03 eV.", "check_against_measurements": {"summary": "This method failed its comparison with measurements on such contacts. Against 47 published barriers of cleanly laid contacts on III–V crystals, nearly all pure metals and two on an antimony-covered face, it was 0.30 eV off (root mean square), and 0.19 eV too low on average. The difference between two contacts on one crystal was 0.22 eV off, which is worse than the 0.17 eV of predicting none, though the difference between two semiconductors under one metal did beat that. These compounds, the ordered alloys and interface energies are unchecked. So these values are this method's, and aren't known to be a real contact's.", "properties": {}}, "notes": ["every interface is clean and at 0 K; the search lets the outer 3 to 4 Å of each crystal mix, which for a reactive metal can take up most or all of the contact, as that may be only 11 Å thick", "the search is short and can miss the lowest arrangement, and the barriers have no image lowering or band bending", "the k-mesh is shifted to leave out the zone's centre, so states at a band's very edge aren't sampled; a negative barrier means that the Fermi level lies in the band, and its size is rough", "VASP supplied the band edges' small steps from the k-mesh to the true extrema, and the spin–orbit shift", "the comparison with measurements above has no II–VI crystal; in a separate one, electron barriers on ZnS, ZnTe and CdTe were nearly 0.4 eV too low"], "caution": "Some of these results are doubtful; see the notes after them.", "electron_barrier_eV": 1.63, "hole_barrier_eV": 0.78, "hse06_band_gap_eV": 2.41, "interface_energy_J_per_m2": 0.54, "values_are": "means over the cells", "cells_without_a_result": 0, "barrier_standard_error_eV": 0.08, "barrier_standard_error_is": "from the 0.14 eV by which such a contact's cells usually scatter", "chemical_potentials_against_the_elements_eV": {"Be": -0.47, "Te": -0.47, "Pt": -0.42, "Pb": -0.1}, "cells": [{"contact_face": "(210)", "contact_strains_percent": [6.2, -6.8], "area_angstrom2": 90.6, "formula": "Be47Pb36Pt7Te53", "electron_barrier_eV": 1.67, "hole_barrier_eV": 0.74, "interface_energy_J_per_m2": 0.43, "rough_electron_barriers_at_the_semiconductors_upper_and_lower_faces_from_the_field_in_its_middle_eV": [1.83, 1.52], "k_mesh": [6, 2, 1], "largest_force_eV_per_angstrom": 0.071, "relaxation_settled": true, "thickest_mixed_layer_angstrom": 1.4, "contact_atoms": 43, "contact_atoms_over_3.6_angstrom_from_the_semiconductors": 33, "structure_from_the_learned_potential": {"lattice_angstrom": [[0.0, 5.66, 0.0], [-16.009, 0.0, 0.0], [4.913, -2.175, 40.501]], "species": ["Pt", "Pb", "Pb", "Pb", "Pb", "Pb", "Pb", "Pt", "Pb", "Pb", "Pb", "Pb", "Pb", "Te", "Te", "Te", "Te", "Be", "Te", "Be", "Te", "Te", "Be", "Be", "Te", "Be", "Be", "Be", "Be", "Be", "Te", "Te", "Te", "Te", "Te", "Te", "Te", "Te", "Be", "Be", "Be", "Be", "Te", "Te", "Te", "Te", "Be", "Be", "Be", "Be", "Te", "Te", "Te", "Te", "Be", "Be", "Be", "Be", "Te", "Te", "Te", "Te", "Be", "Be", "Be", "Be", "Te", "Te", "Te", "Te", "Be", "Be", "Be", "Be", "Te", "Te", "Te", "Te", "Be", "Be", "Be", "Be", "Te", "Te", "Te", "Te", "Be", "Be", "Be", "Be", "Te", "Te", "Te", "Te", "Be", "Be", "Be", "Be", "Te", "Be", "Be", "Be", "Te", "Be", "Te", "Te", "Be", "Te", "Be", "Te", "Te", "Te", "Pb", "Pb", "Te", "Pb", "Pb", "Pb", "Pb", "Pb", "Pt", "Pb", "Pb", "Pb", "Pt", "Pb", "Pb", "Pb", "Pb", "Pt", "Pb", "Pb", "Pb", "Pb", "Pt", "Pb", "Pb", "Pb", "Pb", "Pt", "Pb", "Pb", "Pb"], "cartesian_positions_angstrom": [[-10.983, 4.524, -17.23], [-8.307, 3.095, -16.787], [-4.751, 3.066, -16.493], [-11.876, 1.941, -16.408], [-6.321, 0.158, -16.029], [-13.266, 4.782, -15.484], [-2.628, 5.667, -15.351], [-16.098, 4.584, -15.509], [-15.191, 1.851, -15.119], [-9.486, 0.121, -15.162], [-1.983, 2.506, -12.795], [-5.992, 2.513, -12.829], [-9.998, 2.5, -12.689], [-15.888, 4.537, -12.276], [-3.987, 4.684, -12.301], [-12.125, 4.526, -12.217], [-7.99, 4.664, -12.232], [-14.02, 3.296, -11.576], [-14.012, 1.473, -10.028], [-0.02, 5.688, -10.048], [-2.01, 1.4, -9.959], [-5.986, 1.389, -9.968], [-3.99, 5.628, -10.006], [-11.996, 5.686, -10.024], [-9.984, 1.375, -9.906], [-7.978, 5.622, -9.972], [-1.989, 2.852, -7.984], [-5.991, 2.83, -7.987], [-14.015, 2.844, -7.974], [-10.014, 2.862, -7.968], [-15.999, 4.263, -8.038], [-12.022, 4.258, -8.028], [-3.996, 4.23, -8.017], [-7.994, 4.221, -7.999], [-14.008, 1.415, -6.004], [-10.006, 1.415, -6.004], [-6.004, 1.415, -6.004], [-2.001, 1.415, -6.004], [-12.007, 0.0, -6.004], [-8.005, 0.0, -6.004], [-4.002, 0.0, -6.004], [0.0, 0.0, -6.004], [-12.007, 4.245, -4.002], [-8.005, 4.245, -4.002], [-4.002, 4.245, -4.002], [0.0, 4.245, -4.002], [-10.006, 2.83, -4.002], [-6.004, 2.83, -4.002], [-2.001, 2.83, -4.002], [-14.008, 2.83, -4.002], [-10.006, 1.415, -2.001], [-6.004, 1.415, -2.001], [-2.001, 1.415, -2.001], [-14.008, 1.415, -2.001], [-8.005, 0.0, -2.001], [-4.002, 0.0, -2.001], [0.0, 0.0, -2.001], [-12.007, 0.0, -2.001], [-8.005, 4.245, 0.0], [-4.002, 4.245, 0.0], [0.0, 4.245, 0.0], [-12.007, 4.245, 0.0], [-6.004, 2.83, 0.0], [-2.001, 2.83, 0.0], [-14.008, 2.83, 0.0], [-10.006, 2.83, 0.0], [-6.004, 1.415, 2.001], [-2.001, 1.415, 2.001], [-14.008, 1.415, 2.001], [-10.006, 1.415, 2.001], [-4.002, 0.0, 2.001], [0.0, 0.0, 2.001], [-12.007, 0.0, 2.001], [-8.005, 0.0, 2.001], [-4.002, 4.245, 4.002], [0.0, 4.245, 4.002], [-12.007, 4.245, 4.002], [-8.005, 4.245, 4.002], [-2.001, 2.83, 4.002], [-14.008, 2.83, 4.002], [-10.006, 2.83, 4.002], [-6.004, 2.83, 4.002], [-2.001, 1.415, 6.004], [-14.008, 1.415, 6.004], [-10.006, 1.415, 6.004], [-6.004, 1.415, 6.004], [0.0, 0.0, 6.004], [-12.007, 0.0, 6.004], [-8.005, 0.0, 6.004], [-4.002, 0.0, 6.004], [-0.008, 4.241, 8.01], [-4.013, 4.276, 8.012], [-12.005, 4.218, 8.015], [-7.996, 4.25, 8.022], [-2.018, 2.856, 7.974], [-14.013, 2.836, 7.984], [-9.994, 2.839, 7.998], [-6.006, 2.84, 8.012], [-13.995, 1.373, 9.928], [-15.98, 5.667, 9.999], [-4.043, 5.725, 10.017], [-12.02, 5.611, 10.019], [-10.02, 1.364, 9.948], [-7.997, 5.649, 10.052], [-1.987, 1.442, 9.987], [-6.027, 1.489, 10.054], [-2.029, 3.248, 11.531], [-3.995, 4.378, 12.049], [-6.001, 3.013, 12.021], [-0.157, 4.526, 12.203], [-7.837, 4.581, 12.242], [-11.994, 4.648, 12.317], [-9.879, 2.517, 12.764], [-14.053, 2.48, 12.82], [-5.968, 1.778, 14.19], [-2.962, 0.996, 14.664], [-14.036, 5.33, 15.226], [-4.39, 3.932, 15.758], [-0.964, 3.528, 15.635], [-11.6, 3.103, 15.828], [-14.385, 2.37, 16.101], [-7.778, 3.67, 16.321], [-9.438, 0.863, 16.961], [-0.517, 0.768, 17.367], [-3.086, 2.084, 17.44], [-5.736, 0.823, 17.448], [-12.566, 0.835, 18.048], [-14.202, 3.688, 18.581], [-5.228, 3.612, 18.973], [-7.834, 2.296, 18.878], [-10.501, 3.672, 18.825], [-1.46, 3.606, 19.307], [-2.987, 0.766, 20.013], [-9.931, 0.86, 20.416], [-12.617, 2.263, 20.556], [-15.275, 0.832, 20.508], [-6.271, 0.801, 20.884], [-7.926, 3.611, 21.462], [-14.826, 3.669, 22.05], [-1.375, 2.242, 21.904], [-3.851, 3.724, 21.99], [-11.001, 3.68, 22.473], [-12.655, 0.854, 23.101]]}, "structure_relaxed_in_r2scan": {"lattice_angstrom": [[0.0, 5.66, 0.0], [-16.009, 0.0, 0.0], [4.952, -2.105, 40.628]], "species": ["Pt", "Pb", "Pb", "Pb", "Pb", "Pb", "Pb", "Pt", "Pb", "Pb", "Pb", "Pb", "Pb", "Te", "Te", "Te", "Te", "Be", "Te", "Be", "Te", "Te", "Be", "Be", "Te", "Be", "Be", "Be", "Be", "Be", "Te", "Te", "Te", "Te", "Te", "Te", "Te", "Te", "Be", "Be", "Be", "Be", "Te", "Te", "Te", "Te", "Be", "Be", "Be", "Be", "Te", "Te", "Te", "Te", "Be", "Be", "Be", "Be", "Te", "Te", "Te", "Te", "Be", "Be", "Be", "Be", "Te", "Te", "Te", "Te", "Be", "Be", "Be", "Be", "Te", "Te", "Te", "Te", "Be", "Be", "Be", "Be", "Te", "Te", "Te", "Te", "Be", "Be", "Be", "Be", "Te", "Te", "Te", "Te", "Be", "Be", "Be", "Be", "Te", "Be", "Be", "Be", "Te", "Be", "Te", "Te", "Be", "Te", "Be", "Te", "Te", "Te", "Pb", "Pb", "Te", "Pb", "Pb", "Pb", "Pb", "Pb", "Pt", "Pb", "Pb", "Pb", "Pt", "Pb", "Pb", "Pb", "Pb", "Pt", "Pb", "Pb", "Pb", "Pb", "Pt", "Pb", "Pb", "Pb", "Pb", "Pt", "Pb", "Pb", "Pb"], "cartesian_positions_angstrom": [[-10.965, 4.406, -17.452], [-8.428, 3.022, -16.929], [-4.819, 3.024, -16.679], [-12.073, 1.937, -16.656], [-6.463, 0.069, -16.081], [-13.212, 4.758, -15.418], [-2.417, 5.484, -15.491], [-15.954, 4.343, -15.966], [-15.27, 1.732, -15.165], [-9.697, 0.112, -15.339], [-1.915, 2.541, -12.782], [-5.977, 2.569, -12.817], [-10.002, 2.522, -12.71], [-15.885, 4.596, -12.145], [-3.96, 4.703, -12.307], [-12.115, 4.531, -12.159], [-8.005, 4.677, -12.227], [-14.025, 3.314, -11.542], [-14.01, 1.485, -9.994], [-0.028, 5.69, -9.974], [-2.008, 1.416, -9.936], [-5.984, 1.404, -9.97], [-3.983, 5.644, -10.02], [-11.989, 5.713, -9.985], [-9.975, 1.389, -9.908], [-7.973, 5.633, -9.982], [-2.0, 2.855, -7.979], [-5.988, 2.832, -7.992], [-14.007, 2.857, -7.964], [-10.001, 2.859, -7.973], [-16.001, 4.26, -7.996], [-12.012, 4.262, -8.011], [-4.0, 4.243, -8.014], [-7.988, 4.23, -7.996], [-14.008, 1.415, -6.004], [-10.006, 1.415, -6.004], [-6.004, 1.415, -6.004], [-2.001, 1.415, -6.004], [-12.007, 0.0, -6.004], [-8.005, 0.0, -6.004], [-4.002, 0.0, -6.004], [0.0, 0.0, -6.004], [-12.007, 4.245, -4.002], [-8.005, 4.245, -4.002], [-4.002, 4.245, -4.002], [0.0, 4.245, -4.002], [-10.006, 2.83, -4.002], [-6.004, 2.83, -4.002], [-2.001, 2.83, -4.002], [-14.008, 2.83, -4.002], [-10.006, 1.415, -2.001], [-6.004, 1.415, -2.001], [-2.001, 1.415, -2.001], [-14.008, 1.415, -2.001], [-8.005, 0.0, -2.001], [-4.002, 0.0, -2.001], [0.0, 0.0, -2.001], [-12.007, 0.0, -2.001], [-8.005, 4.245, 0.0], [-4.002, 4.245, 0.0], [0.0, 4.245, 0.0], [-12.007, 4.245, 0.0], [-6.004, 2.83, 0.0], [-2.001, 2.83, 0.0], [-14.008, 2.83, 0.0], [-10.006, 2.83, 0.0], [-6.004, 1.415, 2.001], [-2.001, 1.415, 2.001], [-14.008, 1.415, 2.001], [-10.006, 1.415, 2.001], [-4.002, 0.0, 2.001], [0.0, 0.0, 2.001], [-12.007, 0.0, 2.001], [-8.005, 0.0, 2.001], [-4.002, 4.245, 4.002], [0.0, 4.245, 4.002], [-12.007, 4.245, 4.002], [-8.005, 4.245, 4.002], [-2.001, 2.83, 4.002], [-14.008, 2.83, 4.002], [-10.006, 2.83, 4.002], [-6.004, 2.83, 4.002], [-2.001, 1.415, 6.004], [-14.008, 1.415, 6.004], [-10.006, 1.415, 6.004], [-6.004, 1.415, 6.004], [0.0, 0.0, 6.004], [-12.007, 0.0, 6.004], [-8.005, 0.0, 6.004], [-4.002, 0.0, 6.004], [-0.01, 4.243, 8.004], [-4.014, 4.274, 8.006], [-12.01, 4.225, 8.01], [-8.004, 4.25, 8.011], [-2.017, 2.856, 7.976], [-14.012, 2.839, 7.981], [-10.004, 2.838, 7.997], [-6.01, 2.842, 8.012], [-14.002, 1.377, 9.918], [-15.988, 5.667, 9.992], [-4.044, 5.718, 10.004], [-12.027, 5.614, 10.024], [-10.031, 1.369, 9.943], [-8.013, 5.652, 10.028], [-1.995, 1.438, 9.985], [-6.032, 1.475, 10.042], [-2.036, 3.218, 11.56], [-4.012, 4.361, 12.021], [-6.0, 3.002, 11.99], [-0.172, 4.532, 12.186], [-7.852, 4.538, 12.181], [-12.006, 4.656, 12.321], [-9.894, 2.486, 12.774], [-14.061, 2.488, 12.781], [-5.976, 1.731, 14.185], [-2.938, 0.967, 14.682], [-13.992, 5.304, 15.266], [-4.41, 3.896, 15.742], [-0.966, 3.531, 15.671], [-11.594, 3.053, 15.865], [-14.368, 2.33, 16.136], [-7.796, 3.626, 16.229], [-9.419, 0.798, 17.082], [-0.55, 0.73, 17.37], [-3.054, 2.125, 17.449], [-5.654, 0.856, 17.36], [-12.504, 0.764, 18.132], [-14.221, 3.648, 18.597], [-5.181, 3.62, 19.012], [-7.761, 2.372, 18.806], [-10.463, 3.638, 18.76], [-1.389, 3.651, 19.264], [-2.917, 0.8, 20.059], [-9.89, 0.912, 20.477], [-12.678, 2.319, 20.546], [-15.319, 0.854, 20.558], [-6.197, 0.765, 20.793], [-7.895, 3.578, 21.434], [-14.8, 3.692, 22.271], [-1.387, 2.37, 21.889], [-3.89, 3.751, 21.979], [-11.02, 3.73, 22.332], [-12.729, 0.777, 22.997]]}}, {"contact_face": "(100)", "contact_strains_percent": [-1.1, -6.8], "area_angstrom2": 113.3, "formula": "Be64Pb49Pt9Te68", "electron_barrier_eV": 1.59, "hole_barrier_eV": 0.82, "interface_energy_J_per_m2": 0.59, "k_mesh": [6, 2, 1], "largest_force_eV_per_angstrom": 0.076, "relaxation_settled": true, "thickest_mixed_layer_angstrom": 1.5, "contact_atoms": 58, "contact_atoms_over_3.6_angstrom_from_the_semiconductors": 45, "structure_from_the_learned_potential": {"lattice_angstrom": [[0.0, 5.66, 0.0], [-20.012, 0.0, 0.0], [6.452, 0.083, 42.541]], "species": ["Pt", "Pt", "Pt", "Pb", "Pb", "Pb", "Pb", "Pb", "Pb", "Pb", "Pb", "Pb", "Pb", "Pb", "Pb", "Te", "Te", "Te", "Te", "Te", "Be", "Te", "Te", "Be", "Be", "Be", "Be", "Te", "Te", "Te", "Te", "Be", "Be", "Be", "Te", "Be", "Be", "Be", "Be", "Be", "Be", "Be", "Te", "Te", "Te", "Te", "Te", "Te", "Te", "Te", "Te", "Te", "Be", "Be", "Be", "Be", "Be", "Te", "Te", "Te", "Te", "Te", "Be", "Be", "Be", "Be", "Be", "Te", "Te", "Te", "Te", "Te", "Be", "Be", "Be", "Be", "Be", "Te", "Te", "Te", "Te", "Te", "Be", "Be", "Be", "Be", "Be", "Te", "Te", "Te", "Te", "Te", "Be", "Be", "Be", "Be", "Be", "Te", "Te", "Te", "Te", "Te", "Be", "Be", "Be", "Be", "Be", "Te", "Te", "Te", "Te", "Te", "Be", "Be", "Be", "Be", "Be", "Te", "Te", "Te", "Te", "Te", "Be", "Be", "Be", "Be", "Be", "Te", "Be", "Be", "Be", "Be", "Be", "Te", "Te", "Te", "Te", "Be", "Be", "Be", "Be", "Te", "Te", "Te", "Te", "Te", "Pb", "Te", "Pb", "Pb", "Pb", "Pb", "Pb", "Pb", "Pb", "Pb", "Pb", "Pb", "Pb", "Pb", "Pt", "Pt", "Pt", "Pb", "Pb", "Pb", "Pb", "Pb", "Pb", "Pb", "Pb", "Pb", "Pb", "Pb", "Pb", "Pt", "Pt", "Pt", "Pb", "Pb", "Pb", "Pb", "Pb", "Pb", "Pb", "Pb", "Pb", "Pb", "Pb", "Pb"], "cartesian_positions_angstrom": [[-4.912, 1.611, -17.864], [-11.357, 1.702, -17.84], [-18.161, 1.662, -17.567], [-16.055, 5.695, -16.579], [-9.211, 5.816, -16.814], [-3.02, 5.646, -16.617], [-7.153, 3.048, -16.807], [-0.258, 3.279, -16.481], [-13.23, 3.328, -16.531], [-10.11, 2.901, -15.395], [-4.341, 3.022, -15.284], [-6.193, 0.287, -15.383], [-17.237, 2.978, -15.095], [-11.893, 0.176, -14.939], [-19.012, 0.263, -14.813], [-1.729, 1.644, -14.219], [-14.437, 1.692, -14.196], [-7.99, 4.314, -12.186], [-3.982, 4.317, -12.112], [-12.026, 4.256, -12.064], [-14.105, 2.895, -12.017], [-16.03, 4.385, -12.046], [-19.984, 4.301, -12.026], [-1.971, 2.886, -12.005], [-9.976, 3.176, -11.557], [-5.987, 3.19, -11.545], [-17.98, 3.178, -11.498], [-1.994, 1.428, -10.04], [-14.013, 1.44, -10.041], [-5.994, 1.387, -10.006], [-10.001, 1.382, -10.012], [-7.993, 5.631, -10.072], [-3.962, 5.65, -10.04], [-12.049, 5.659, -10.04], [-18.006, 1.392, -9.949], [-0.018, 5.664, -10.002], [-15.986, 5.669, -9.984], [-2.001, 2.825, -8.012], [-14.004, 2.827, -8.01], [-10.005, 2.827, -7.994], [-5.998, 2.826, -7.993], [-18.01, 2.844, -7.972], [-8.002, 4.243, -8.029], [-3.997, 4.247, -8.017], [-12.006, 4.25, -8.019], [-0.004, 4.249, -7.998], [-15.999, 4.246, -7.992], [-14.008, 1.415, -6.004], [-10.006, 1.415, -6.004], [-6.004, 1.415, -6.004], [-2.001, 1.415, -6.004], [-18.011, 1.415, -6.004], [-12.007, 0.0, -6.004], [-8.005, 0.0, -6.004], [-4.002, 0.0, -6.004], [0.0, 0.0, -6.004], [-16.009, 0.0, -6.004], [-12.007, 4.245, -4.002], [-8.005, 4.245, -4.002], [-4.002, 4.245, -4.002], [-20.012, 4.245, -4.002], [-16.009, 4.245, -4.002], [-10.006, 2.83, -4.002], [-6.004, 2.83, -4.002], [-2.001, 2.83, -4.002], [-18.011, 2.83, -4.002], [-14.008, 2.83, -4.002], [-10.006, 1.415, -2.001], [-6.004, 1.415, -2.001], [-2.001, 1.415, -2.001], [-18.011, 1.415, -2.001], [-14.008, 1.415, -2.001], [-8.005, 0.0, -2.001], [-4.002, 0.0, -2.001], [0.0, 0.0, -2.001], [-16.009, 0.0, -2.001], [-12.007, 0.0, -2.001], [-8.005, 4.245, 0.0], [-4.002, 4.245, 0.0], [-20.012, 4.245, 0.0], [-16.009, 4.245, 0.0], [-12.007, 4.245, 0.0], [-6.004, 2.83, 0.0], [-2.001, 2.83, 0.0], [-18.011, 2.83, 0.0], [-14.008, 2.83, 0.0], [-10.006, 2.83, 0.0], [-6.004, 1.415, 2.001], [-2.001, 1.415, 2.001], [-18.011, 1.415, 2.001], [-14.008, 1.415, 2.001], [-10.006, 1.415, 2.001], [-4.002, 0.0, 2.001], [0.0, 0.0, 2.001], [-16.009, 0.0, 2.001], [-12.007, 0.0, 2.001], [-8.005, 0.0, 2.001], [-4.002, 4.245, 4.002], [-20.012, 4.245, 4.002], [-16.009, 4.245, 4.002], [-12.007, 4.245, 4.002], [-8.005, 4.245, 4.002], [-2.001, 2.83, 4.002], [-18.011, 2.83, 4.002], [-14.008, 2.83, 4.002], [-10.006, 2.83, 4.002], [-6.004, 2.83, 4.002], [-2.001, 1.415, 6.004], [-18.011, 1.415, 6.004], [-14.008, 1.415, 6.004], [-10.006, 1.415, 6.004], [-6.004, 1.415, 6.004], [0.0, 0.0, 6.004], [-16.009, 0.0, 6.004], [-12.007, 0.0, 6.004], [-8.005, 0.0, 6.004], [-4.002, 0.0, 6.004], [-11.99, 4.229, 8.01], [-16.026, 4.233, 8.008], [-0.009, 4.259, 8.014], [-4.001, 4.255, 8.02], [-8.003, 4.255, 8.028], [-14.011, 2.852, 7.974], [-18.031, 2.83, 7.984], [-9.99, 2.823, 7.986], [-6.001, 2.835, 7.988], [-2.006, 2.831, 8.018], [-14.007, 1.334, 9.886], [-12.015, 5.619, 10.022], [-16.011, 5.632, 10.015], [-0.037, 5.682, 10.025], [-3.967, 5.655, 10.047], [-8.006, 5.654, 10.066], [-18.017, 1.424, 10.005], [-6.0, 1.392, 9.997], [-10.009, 1.418, 10.02], [-2.01, 1.45, 10.058], [-18.085, 3.248, 11.545], [-6.018, 3.188, 11.534], [-9.961, 3.243, 11.553], [-1.978, 2.899, 12.043], [-0.05, 4.387, 12.094], [-4.011, 4.29, 12.093], [-11.893, 4.448, 12.189], [-16.151, 4.46, 12.186], [-7.974, 4.35, 12.184], [-14.05, 2.383, 12.698], [-1.81, 1.745, 14.288], [-4.5, 0.336, 14.971], [-18.956, 3.063, 15.175], [-17.064, 0.352, 15.326], [-10.677, 0.352, 15.508], [-6.355, 3.048, 15.383], [-12.605, 3.171, 15.701], [-3.202, 3.408, 16.518], [-13.823, 0.344, 16.728], [-9.52, 3.13, 16.712], [-15.988, 3.123, 16.652], [-7.396, 0.3, 16.687], [-0.214, 5.738, 16.567], [-5.129, 1.746, 17.771], [-18.292, 1.744, 17.78], [-11.677, 1.734, 18.056], [-7.273, 3.169, 19.025], [-0.61, 3.091, 18.708], [-13.865, 3.211, 19.114], [-2.816, 0.39, 18.709], [-16.136, 0.297, 18.984], [-9.529, 0.249, 19.115], [-6.192, 0.32, 20.081], [-19.509, 0.246, 19.991], [-12.865, 0.319, 20.292], [-3.91, 3.217, 19.998], [-17.207, 3.148, 20.077], [-10.53, 3.144, 20.309], [-8.354, 1.699, 21.443], [-1.696, 1.737, 21.089], [-15.029, 1.775, 21.428], [-6.17, 3.218, 22.46], [-19.503, 3.111, 22.331], [-12.812, 3.195, 22.653], [-3.894, 0.353, 22.341], [-17.214, 0.249, 22.432], [-10.575, 0.277, 22.654], [-2.832, 3.214, 23.387], [-16.188, 3.109, 23.751], [-9.415, 3.091, 23.873], [-7.174, 0.375, 23.78], [-0.548, 0.244, 23.413], [-13.956, 0.391, 23.866]]}, "structure_relaxed_in_r2scan": {"lattice_angstrom": [[0.0, 5.66, 0.0], [-20.012, 0.0, 0.0], [6.436, 0.076, 42.545]], "species": ["Pt", "Pt", "Pt", "Pb", "Pb", "Pb", "Pb", "Pb", "Pb", "Pb", "Pb", "Pb", "Pb", "Pb", "Pb", "Te", "Te", "Te", "Te", "Te", "Be", "Te", "Te", "Be", "Be", "Be", "Be", "Te", "Te", "Te", "Te", "Be", "Be", "Be", "Te", "Be", "Be", "Be", "Be", "Be", "Be", "Be", "Te", "Te", "Te", "Te", "Te", "Te", "Te", "Te", "Te", "Te", "Be", "Be", "Be", "Be", "Be", "Te", "Te", "Te", "Te", "Te", "Be", "Be", "Be", "Be", "Be", "Te", "Te", "Te", "Te", "Te", "Be", "Be", "Be", "Be", "Be", "Te", "Te", "Te", "Te", "Te", "Be", "Be", "Be", "Be", "Be", "Te", "Te", "Te", "Te", "Te", "Be", "Be", "Be", "Be", "Be", "Te", "Te", "Te", "Te", "Te", "Be", "Be", "Be", "Be", "Be", "Te", "Te", "Te", "Te", "Te", "Be", "Be", "Be", "Be", "Be", "Te", "Te", "Te", "Te", "Te", "Be", "Be", "Be", "Be", "Be", "Te", "Be", "Be", "Be", "Be", "Be", "Te", "Te", "Te", "Te", "Be", "Be", "Be", "Be", "Te", "Te", "Te", "Te", "Te", "Pb", "Te", "Pb", "Pb", "Pb", "Pb", "Pb", "Pb", "Pb", "Pb", "Pb", "Pb", "Pb", "Pb", "Pt", "Pt", "Pt", "Pb", "Pb", "Pb", "Pb", "Pb", "Pb", "Pb", "Pb", "Pb", "Pb", "Pb", "Pb", "Pt", "Pt", "Pt", "Pb", "Pb", "Pb", "Pb", "Pb", "Pb", "Pb", "Pb", "Pb", "Pb", "Pb", "Pb"], "cartesian_positions_angstrom": [[-4.914, 1.633, -17.902], [-11.356, 1.726, -17.874], [-18.162, 1.672, -17.605], [-16.036, 5.722, -16.633], [-9.232, 5.799, -16.841], [-3.014, 5.672, -16.675], [-7.167, 3.067, -16.816], [-0.303, 3.245, -16.482], [-13.253, 3.311, -16.53], [-10.114, 2.851, -15.428], [-4.316, 3.031, -15.311], [-6.195, 0.32, -15.459], [-17.232, 2.993, -15.183], [-11.904, 0.158, -14.887], [-19.019, 0.259, -14.924], [-1.771, 1.629, -14.18], [-14.416, 1.682, -14.157], [-7.988, 4.315, -12.166], [-3.98, 4.327, -12.075], [-12.03, 4.249, -12.037], [-14.108, 2.9, -11.994], [-16.027, 4.381, -12.016], [-19.988, 4.307, -12.018], [-1.973, 2.902, -11.988], [-9.976, 3.16, -11.575], [-5.981, 3.189, -11.544], [-17.985, 3.182, -11.501], [-1.99, 1.428, -10.027], [-14.014, 1.433, -10.024], [-5.993, 1.389, -9.999], [-10.004, 1.384, -10.006], [-7.994, 5.64, -10.06], [-3.956, 5.657, -10.026], [-12.048, 5.662, -10.029], [-18.006, 1.396, -9.954], [-0.014, 5.663, -10.001], [-15.989, 5.669, -9.978], [-1.997, 2.826, -8.014], [-14.007, 2.829, -8.011], [-10.006, 2.833, -7.995], [-5.997, 2.831, -7.993], [-18.011, 2.846, -7.977], [-8.002, 4.246, -8.023], [-3.998, 4.248, -8.008], [-12.007, 4.252, -8.011], [-0.004, 4.251, -7.993], [-16.002, 4.248, -7.986], [-14.008, 1.415, -6.004], [-10.006, 1.415, -6.004], [-6.004, 1.415, -6.004], [-2.001, 1.415, -6.004], [-18.011, 1.415, -6.004], [-12.007, 0.0, -6.004], [-8.005, 0.0, -6.004], [-4.002, 0.0, -6.004], [0.0, 0.0, -6.004], [-16.009, 0.0, -6.004], [-12.007, 4.245, -4.002], [-8.005, 4.245, -4.002], [-4.002, 4.245, -4.002], [-20.012, 4.245, -4.002], [-16.009, 4.245, -4.002], [-10.006, 2.83, -4.002], [-6.004, 2.83, -4.002], [-2.001, 2.83, -4.002], [-18.011, 2.83, -4.002], [-14.008, 2.83, -4.002], [-10.006, 1.415, -2.001], [-6.004, 1.415, -2.001], [-2.001, 1.415, -2.001], [-18.011, 1.415, -2.001], [-14.008, 1.415, -2.001], [-8.005, 0.0, -2.001], [-4.002, 0.0, -2.001], [0.0, 0.0, -2.001], [-16.009, 0.0, -2.001], [-12.007, 0.0, -2.001], [-8.005, 4.245, 0.0], [-4.002, 4.245, 0.0], [-20.012, 4.245, 0.0], [-16.009, 4.245, 0.0], [-12.007, 4.245, 0.0], [-6.004, 2.83, 0.0], [-2.001, 2.83, 0.0], [-18.011, 2.83, 0.0], [-14.008, 2.83, 0.0], [-10.006, 2.83, 0.0], [-6.004, 1.415, 2.001], [-2.001, 1.415, 2.001], [-18.011, 1.415, 2.001], [-14.008, 1.415, 2.001], [-10.006, 1.415, 2.001], [-4.002, 0.0, 2.001], [0.0, 0.0, 2.001], [-16.009, 0.0, 2.001], [-12.007, 0.0, 2.001], [-8.005, 0.0, 2.001], [-4.002, 4.245, 4.002], [-20.012, 4.245, 4.002], [-16.009, 4.245, 4.002], [-12.007, 4.245, 4.002], [-8.005, 4.245, 4.002], [-2.001, 2.83, 4.002], [-18.011, 2.83, 4.002], [-14.008, 2.83, 4.002], [-10.006, 2.83, 4.002], [-6.004, 2.83, 4.002], [-2.001, 1.415, 6.004], [-18.011, 1.415, 6.004], [-14.008, 1.415, 6.004], [-10.006, 1.415, 6.004], [-6.004, 1.415, 6.004], [0.0, 0.0, 6.004], [-16.009, 0.0, 6.004], [-12.007, 0.0, 6.004], [-8.005, 0.0, 6.004], [-4.002, 0.0, 6.004], [-11.993, 4.231, 8.0], [-16.027, 4.234, 8.001], [-0.008, 4.261, 8.004], [-4.001, 4.257, 8.009], [-8.007, 4.256, 8.02], [-14.013, 2.844, 7.983], [-18.029, 2.834, 7.987], [-9.996, 2.826, 7.987], [-5.999, 2.84, 7.989], [-2.005, 2.834, 8.018], [-14.011, 1.34, 9.898], [-12.025, 5.618, 10.011], [-16.009, 5.628, 10.013], [-0.036, 5.688, 10.01], [-3.967, 5.663, 10.032], [-8.006, 5.662, 10.052], [-18.015, 1.426, 10.0], [-6.002, 1.398, 9.992], [-10.011, 1.415, 10.008], [-2.01, 1.448, 10.037], [-18.088, 3.237, 11.558], [-6.011, 3.179, 11.551], [-9.96, 3.233, 11.549], [-1.979, 2.916, 12.018], [-0.056, 4.392, 12.052], [-4.006, 4.299, 12.059], [-11.896, 4.442, 12.162], [-16.15, 4.462, 12.175], [-7.976, 4.353, 12.156], [-14.054, 2.377, 12.722], [-1.802, 1.732, 14.223], [-4.449, 0.315, 14.971], [-18.969, 3.049, 15.201], [-17.1, 0.36, 15.41], [-10.684, 0.337, 15.571], [-6.279, 3.005, 15.419], [-12.586, 3.23, 15.772], [-3.149, 3.373, 16.516], [-13.831, 0.426, 16.668], [-9.492, 3.072, 16.708], [-15.998, 3.134, 16.727], [-7.358, 0.289, 16.723], [-0.215, 5.746, 16.602], [-5.107, 1.761, 17.804], [-18.295, 1.73, 17.829], [-11.679, 1.735, 18.104], [-7.326, 3.167, 19.004], [-0.623, 3.091, 18.686], [-13.876, 3.203, 19.14], [-2.795, 0.389, 18.689], [-16.049, 0.293, 18.943], [-9.505, 0.265, 19.107], [-6.17, 0.335, 20.094], [-19.492, 0.248, 20.024], [-12.826, 0.333, 20.358], [-3.921, 3.22, 20.022], [-17.206, 3.127, 20.106], [-10.555, 3.132, 20.364], [-8.33, 1.704, 21.444], [-1.704, 1.739, 21.075], [-15.029, 1.762, 21.456], [-6.122, 3.213, 22.396], [-19.508, 3.107, 22.309], [-12.803, 3.167, 22.62], [-3.895, 0.351, 22.324], [-17.249, 0.247, 22.369], [-10.564, 0.299, 22.625], [-2.804, 3.2, 23.386], [-16.203, 3.106, 23.763], [-9.381, 3.096, 23.909], [-7.153, 0.361, 23.762], [-0.59, 0.254, 23.433], [-13.984, 0.368, 23.9]]}}, {"contact_face": "(110)", "contact_strains_percent": [4.9, -6.8], "area_angstrom2": 113.3, "formula": "Be68Pb46Pt8Te73", "electron_barrier_eV": 1.62, "hole_barrier_eV": 0.79, "interface_energy_J_per_m2": 0.59, "k_mesh": [6, 2, 1], "largest_force_eV_per_angstrom": 0.088, "relaxation_settled": true, "thickest_mixed_layer_angstrom": 1.6, "contact_atoms": 54, "contact_atoms_over_3.6_angstrom_from_the_semiconductors": 43, "structure_from_the_learned_potential": {"lattice_angstrom": [[0.0, 5.66, 0.0], [-20.012, 0.0, 0.0], [-7.673, -0.459, 43.973]], "species": ["Pb", "Pb", "Pb", "Pb", "Pb", "Pb", "Pb", "Pb", "Pb", "Pb", "Pb", "Pb", "Pb", "Te", "Pb", "Te", "Te", "Te", "Te", "Te", "Be", "Be", "Be", "Be", "Be", "Be", "Be", "Te", "Be", "Te", "Te", "Be", "Te", "Te", "Te", "Te", "Te", "Te", "Te", "Be", "Be", "Be", "Be", "Be", "Be", "Be", "Be", "Be", "Be", "Te", "Te", "Te", "Te", "Te", "Te", "Te", "Te", "Te", "Te", "Be", "Be", "Be", "Be", "Be", "Te", "Te", "Te", "Te", "Te", "Be", "Be", "Be", "Be", "Be", "Te", "Te", "Te", "Te", "Te", "Be", "Be", "Be", "Be", "Be", "Te", "Te", "Te", "Te", "Te", "Be", "Be", "Be", "Be", "Be", "Te", "Te", "Te", "Te", "Te", "Be", "Be", "Be", "Be", "Be", "Te", "Te", "Te", "Te", "Te", "Be", "Be", "Be", "Be", "Be", "Te", "Te", "Te", "Te", "Te", "Be", "Be", "Be", "Be", "Be", "Te", "Te", "Te", "Te", "Te", "Be", "Be", "Be", "Be", "Be", "Be", "Be", "Be", "Te", "Te", "Be", "Be", "Te", "Te", "Te", "Be", "Be", "Te", "Te", "Be", "Be", "Te", "Te", "Te", "Pb", "Pb", "Te", "Te", "Pb", "Pb", "Pb", "Pb", "Pb", "Pb", "Pb", "Pb", "Pb", "Pb", "Pb", "Pb", "Pb", "Pb", "Pt", "Pt", "Pt", "Pt", "Pb", "Pb", "Pb", "Pb", "Pb", "Pb", "Pb", "Pb", "Pb", "Pb", "Pb", "Pb", "Pb", "Pb", "Pb", "Pb", "Pt", "Pt", "Pt", "Pt"], "cartesian_positions_angstrom": [[-16.038, 6.225, -20.23], [-4.083, 5.367, -19.318], [-19.242, 2.366, -19.128], [-8.903, 2.534, -19.137], [-12.147, 1.41, -19.277], [-15.78, 2.05, -17.35], [-13.91, 4.479, -18.334], [-0.662, 5.218, -17.933], [-5.841, 2.53, -17.462], [-7.552, 5.291, -17.747], [-2.381, 2.429, -17.538], [-17.485, 4.767, -17.507], [-10.702, 4.632, -17.516], [-4.015, 4.723, -16.235], [-20.002, 5.251, -14.606], [-13.948, 1.492, -14.168], [-17.838, 1.645, -14.196], [-10.015, 1.521, -14.216], [-6.067, 1.526, -14.111], [-2.106, 1.63, -14.136], [-4.051, 5.819, -13.991], [-15.942, 0.407, -13.52], [-11.964, 0.371, -13.548], [-8.051, 0.385, -13.552], [-13.995, 2.822, -12.073], [-9.996, 2.805, -12.083], [-5.983, 2.857, -12.059], [-3.999, 4.285, -12.06], [-18.004, 2.786, -12.012], [-15.997, 4.243, -11.997], [-11.991, 4.235, -12.009], [-2.023, 2.809, -11.999], [-8.014, 4.246, -12.008], [0.008, 4.149, -11.839], [-13.993, 1.422, -10.029], [-10.004, 1.423, -10.032], [-6.007, 1.432, -10.032], [-17.981, 1.391, -10.001], [-2.021, 1.398, -10.002], [-4.023, 5.653, -10.02], [-11.996, 5.66, -9.988], [-15.981, 5.648, -9.97], [-8.005, 5.668, -9.991], [0.001, 5.685, -9.95], [-13.997, 2.825, -8.006], [-6.006, 2.825, -8.01], [-18.002, 2.826, -8.003], [-10.002, 2.83, -8.011], [-2.015, 2.826, -8.005], [-4.011, 4.245, -8.012], [-12.002, 4.244, -8.003], [-15.996, 4.233, -7.993], [-8.003, 4.246, -8.004], [-20.011, 4.235, -7.985], [-14.008, 1.415, -6.004], [-10.006, 1.415, -6.004], [-6.004, 1.415, -6.004], [-2.001, 1.415, -6.004], [-18.011, 1.415, -6.004], [-12.007, 0.0, -6.004], [-8.005, 0.0, -6.004], [-4.002, 0.0, -6.004], [0.0, 0.0, -6.004], [-16.009, 0.0, -6.004], [-12.007, 4.245, -4.002], [-8.005, 4.245, -4.002], [-4.002, 4.245, -4.002], [-20.012, 4.245, -4.002], [-16.009, 4.245, -4.002], [-10.006, 2.83, -4.002], [-6.004, 2.83, -4.002], [-2.001, 2.83, -4.002], [-18.011, 2.83, -4.002], [-14.008, 2.83, -4.002], [-10.006, 1.415, -2.001], [-6.004, 1.415, -2.001], [-2.001, 1.415, -2.001], [-18.011, 1.415, -2.001], [-14.008, 1.415, -2.001], [-8.005, 0.0, -2.001], [-4.002, 0.0, -2.001], [0.0, 0.0, -2.001], [-16.009, 0.0, -2.001], [-12.007, 0.0, -2.001], [-8.005, 4.245, 0.0], [-4.002, 4.245, 0.0], [-20.012, 4.245, 0.0], [-16.009, 4.245, 0.0], [-12.007, 4.245, 0.0], [-6.004, 2.83, 0.0], [-2.001, 2.83, 0.0], [-18.011, 2.83, 0.0], [-14.008, 2.83, 0.0], [-10.006, 2.83, 0.0], [-6.004, 1.415, 2.001], [-2.001, 1.415, 2.001], [-18.011, 1.415, 2.001], [-14.008, 1.415, 2.001], [-10.006, 1.415, 2.001], [-4.002, 0.0, 2.001], [0.0, 0.0, 2.001], [-16.009, 0.0, 2.001], [-12.007, 0.0, 2.001], [-8.005, 0.0, 2.001], [-4.002, 4.245, 4.002], [-20.012, 4.245, 4.002], [-16.009, 4.245, 4.002], [-12.007, 4.245, 4.002], [-8.005, 4.245, 4.002], [-2.001, 2.83, 4.002], [-18.011, 2.83, 4.002], [-14.008, 2.83, 4.002], [-10.006, 2.83, 4.002], [-6.004, 2.83, 4.002], [-2.001, 1.415, 6.004], [-18.011, 1.415, 6.004], [-14.008, 1.415, 6.004], [-10.006, 1.415, 6.004], [-6.004, 1.415, 6.004], [0.0, 0.0, 6.004], [-16.009, 0.0, 6.004], [-12.007, 0.0, 6.004], [-8.005, 0.0, 6.004], [-4.002, 0.0, 6.004], [-8.01, 4.246, 7.98], [-12.011, 4.274, 8.018], [-16.004, 4.233, 8.012], [-3.996, 4.24, 8.006], [-0.012, 4.222, 8.023], [-6.002, 2.856, 7.959], [-10.022, 2.846, 8.005], [-18.008, 2.834, 8.005], [-2.005, 2.81, 7.989], [-14.007, 2.825, 8.027], [-8.009, 5.701, 9.923], [-12.013, 5.737, 10.008], [-16.005, 5.618, 10.027], [-18.022, 1.343, 9.961], [-5.996, 1.414, 9.938], [-19.995, 5.598, 10.05], [-4.038, 5.624, 10.023], [-9.982, 1.478, 10.047], [-2.011, 1.358, 10.006], [-14.033, 1.46, 10.071], [-2.041, 3.163, 11.528], [-6.098, 2.837, 11.863], [-11.979, 4.274, 11.958], [-7.924, 4.388, 11.962], [-9.941, 2.97, 12.039], [-14.054, 2.952, 12.085], [-15.922, 4.514, 12.192], [-0.136, 4.366, 12.213], [-4.092, 4.212, 12.084], [-17.878, 2.389, 12.804], [-6.756, 0.955, 13.867], [-9.618, 1.932, 14.226], [-14.297, 1.816, 14.249], [-11.946, 5.674, 14.66], [-2.342, 5.338, 14.615], [-15.053, 4.14, 16.151], [-8.317, 4.202, 16.138], [0.086, 2.207, 16.22], [-3.235, 2.499, 16.183], [-18.244, 4.917, 16.382], [-5.121, 5.102, 16.474], [-11.706, 3.469, 17.179], [-6.546, 2.123, 17.776], [-16.831, 2.041, 17.876], [-9.867, 0.616, 18.078], [-13.51, 0.626, 18.105], [-1.385, 4.997, 17.725], [-9.169, 3.439, 18.933], [-19.152, 3.526, 18.816], [-4.176, 3.494, 18.755], [-14.195, 3.437, 18.941], [-11.693, 2.375, 20.172], [-1.642, 2.164, 19.313], [-6.685, 4.895, 19.592], [-16.683, 4.876, 19.583], [-10.028, 4.944, 21.366], [-19.912, 5.051, 21.216], [-8.316, 2.076, 21.386], [-18.322, 2.191, 21.274], [-5.055, 2.227, 21.204], [-15.095, 2.148, 21.447], [-3.09, 5.172, 20.675], [-13.403, 4.979, 21.385], [-6.762, 4.686, 23.015], [-16.7, 4.929, 23.106], [-1.771, 2.666, 22.661], [-11.794, 2.052, 23.338], [-4.377, 2.976, 23.998], [-14.2, 3.556, 23.855], [-19.21, 3.648, 23.695], [-9.324, 3.442, 23.77]]}, "structure_relaxed_in_r2scan": {"lattice_angstrom": [[0.0, 5.66, 0.0], [-20.012, 0.0, 0.0], [-7.627, -0.604, 43.993]], "species": ["Pb", "Pb", "Pb", "Pb", "Pb", "Pb", "Pb", "Pb", "Pb", "Pb", "Pb", "Pb", "Pb", "Te", "Pb", "Te", "Te", "Te", "Te", "Te", "Be", "Be", "Be", "Be", "Be", "Be", "Be", "Te", "Be", "Te", "Te", "Be", "Te", "Te", "Te", "Te", "Te", "Te", "Te", "Be", "Be", "Be", "Be", "Be", "Be", "Be", "Be", "Be", "Be", "Te", "Te", "Te", "Te", "Te", "Te", "Te", "Te", "Te", "Te", "Be", "Be", "Be", "Be", "Be", "Te", "Te", "Te", "Te", "Te", "Be", "Be", "Be", "Be", "Be", "Te", "Te", "Te", "Te", "Te", "Be", "Be", "Be", "Be", "Be", "Te", "Te", "Te", "Te", "Te", "Be", "Be", "Be", "Be", "Be", "Te", "Te", "Te", "Te", "Te", "Be", "Be", "Be", "Be", "Be", "Te", "Te", "Te", "Te", "Te", "Be", "Be", "Be", "Be", "Be", "Te", "Te", "Te", "Te", "Te", "Be", "Be", "Be", "Be", "Be", "Te", "Te", "Te", "Te", "Te", "Be", "Be", "Be", "Be", "Be", "Be", "Be", "Be", "Te", "Te", "Be", "Be", "Te", "Te", "Te", "Be", "Be", "Te", "Te", "Be", "Be", "Te", "Te", "Te", "Pb", "Pb", "Te", "Te", "Pb", "Pb", "Pb", "Pb", "Pb", "Pb", "Pb", "Pb", "Pb", "Pb", "Pb", "Pb", "Pb", "Pb", "Pt", "Pt", "Pt", "Pt", "Pb", "Pb", "Pb", "Pb", "Pb", "Pb", "Pb", "Pb", "Pb", "Pb", "Pb", "Pb", "Pb", "Pb", "Pb", "Pb", "Pt", "Pt", "Pt", "Pt"], "cartesian_positions_angstrom": [[-15.965, 6.245, -20.348], [-4.15, 5.448, -19.204], [-19.189, 2.358, -19.128], [-9.004, 2.596, -19.233], [-12.294, 1.316, -19.513], [-15.81, 1.983, -17.41], [-14.104, 4.521, -18.234], [-0.821, 5.142, -17.92], [-5.964, 2.671, -17.534], [-7.703, 5.374, -17.819], [-2.471, 2.314, -17.756], [-17.572, 4.854, -17.665], [-10.794, 4.595, -17.612], [-3.845, 4.65, -16.212], [-20.006, 5.231, -14.624], [-13.928, 1.502, -14.138], [-17.843, 1.639, -14.168], [-9.991, 1.516, -14.181], [-6.038, 1.509, -14.119], [-2.08, 1.632, -14.113], [-4.012, 5.819, -13.976], [-15.933, 0.407, -13.527], [-11.947, 0.364, -13.536], [-8.018, 0.372, -13.55], [-13.988, 2.834, -12.05], [-9.98, 2.814, -12.064], [-5.963, 2.841, -12.064], [-3.985, 4.274, -12.05], [-18.006, 2.785, -12.0], [-15.992, 4.246, -11.992], [-11.978, 4.232, -11.992], [-2.003, 2.798, -11.991], [-7.992, 4.238, -12.001], [0.015, 4.151, -11.843], [-13.989, 1.426, -10.018], [-9.991, 1.425, -10.022], [-5.993, 1.43, -10.03], [-17.979, 1.393, -9.991], [-2.012, 1.393, -9.991], [-4.008, 5.646, -10.021], [-11.987, 5.667, -9.982], [-15.98, 5.654, -9.97], [-7.988, 5.669, -9.991], [0.007, 5.672, -9.955], [-13.995, 2.827, -8.002], [-5.996, 2.823, -8.011], [-18.001, 2.827, -8.002], [-9.995, 2.832, -8.007], [-2.008, 2.823, -8.006], [-4.005, 4.243, -8.009], [-11.998, 4.246, -7.999], [-15.994, 4.236, -7.992], [-7.996, 4.247, -8.002], [-20.008, 4.234, -7.981], [-14.008, 1.415, -6.004], [-10.006, 1.415, -6.004], [-6.004, 1.415, -6.004], [-2.001, 1.415, -6.004], [-18.011, 1.415, -6.004], [-12.007, 0.0, -6.004], [-8.005, 0.0, -6.004], [-4.002, 0.0, -6.004], [0.0, 0.0, -6.004], [-16.009, 0.0, -6.004], [-12.007, 4.245, -4.002], [-8.005, 4.245, -4.002], [-4.002, 4.245, -4.002], [-20.012, 4.245, -4.002], [-16.009, 4.245, -4.002], [-10.006, 2.83, -4.002], [-6.004, 2.83, -4.002], [-2.001, 2.83, -4.002], [-18.011, 2.83, -4.002], [-14.008, 2.83, -4.002], [-10.006, 1.415, -2.001], [-6.004, 1.415, -2.001], [-2.001, 1.415, -2.001], [-18.011, 1.415, -2.001], [-14.008, 1.415, -2.001], [-8.005, 0.0, -2.001], [-4.002, 0.0, -2.001], [0.0, 0.0, -2.001], [-16.009, 0.0, -2.001], [-12.007, 0.0, -2.001], [-8.005, 4.245, 0.0], [-4.002, 4.245, 0.0], [-20.012, 4.245, 0.0], [-16.009, 4.245, 0.0], [-12.007, 4.245, 0.0], [-6.004, 2.83, 0.0], [-2.001, 2.83, 0.0], [-18.011, 2.83, 0.0], [-14.008, 2.83, 0.0], [-10.006, 2.83, 0.0], [-6.004, 1.415, 2.001], [-2.001, 1.415, 2.001], [-18.011, 1.415, 2.001], [-14.008, 1.415, 2.001], [-10.006, 1.415, 2.001], [-4.002, 0.0, 2.001], [0.0, 0.0, 2.001], [-16.009, 0.0, 2.001], [-12.007, 0.0, 2.001], [-8.005, 0.0, 2.001], [-4.002, 4.245, 4.002], [-20.012, 4.245, 4.002], [-16.009, 4.245, 4.002], [-12.007, 4.245, 4.002], [-8.005, 4.245, 4.002], [-2.001, 2.83, 4.002], [-18.011, 2.83, 4.002], [-14.008, 2.83, 4.002], [-10.006, 2.83, 4.002], [-6.004, 2.83, 4.002], [-2.001, 1.415, 6.004], [-18.011, 1.415, 6.004], [-14.008, 1.415, 6.004], [-10.006, 1.415, 6.004], [-6.004, 1.415, 6.004], [0.0, 0.0, 6.004], [-16.009, 0.0, 6.004], [-12.007, 0.0, 6.004], [-8.005, 0.0, 6.004], [-4.002, 0.0, 6.004], [-8.007, 4.251, 7.973], [-12.007, 4.276, 8.016], [-15.994, 4.234, 8.002], [-3.995, 4.247, 8.005], [-0.009, 4.222, 8.006], [-5.998, 2.856, 7.972], [-10.018, 2.849, 8.01], [-17.999, 2.836, 8.002], [-2.008, 2.817, 7.989], [-13.996, 2.826, 8.029], [-7.999, 5.721, 9.906], [-12.001, 5.724, 10.021], [-15.992, 5.624, 10.013], [-18.007, 1.341, 9.941], [-5.991, 1.424, 9.952], [-19.987, 5.612, 10.014], [-4.04, 5.626, 10.031], [-9.98, 1.481, 10.04], [-2.01, 1.362, 10.001], [-14.017, 1.454, 10.062], [-2.05, 3.158, 11.542], [-6.08, 2.862, 11.878], [-11.974, 4.298, 11.983], [-7.912, 4.402, 11.913], [-9.929, 3.005, 12.012], [-14.014, 2.944, 12.073], [-15.91, 4.477, 12.153], [-0.106, 4.354, 12.141], [-4.08, 4.234, 12.101], [-17.87, 2.354, 12.78], [-6.773, 0.917, 13.946], [-9.561, 2.057, 14.226], [-14.308, 1.768, 14.219], [-11.865, 5.736, 14.766], [-2.1, 5.318, 14.664], [-15.003, 4.181, 15.998], [-8.153, 4.382, 16.009], [-0.091, 2.385, 16.226], [-3.314, 2.48, 16.174], [-18.169, 5.017, 16.427], [-4.835, 5.249, 16.874], [-11.81, 3.174, 16.949], [-6.874, 2.102, 17.79], [-16.75, 2.152, 17.843], [-10.018, 0.328, 18.236], [-13.447, 0.464, 18.287], [-1.194, 5.224, 17.666], [-9.206, 3.338, 19.084], [-19.083, 3.635, 18.826], [-4.385, 3.195, 18.833], [-14.286, 3.394, 18.869], [-11.764, 2.535, 20.091], [-1.651, 2.344, 19.275], [-6.772, 4.8, 19.704], [-16.662, 4.938, 19.656], [-10.103, 4.964, 21.492], [-20.044, 5.18, 21.135], [-8.353, 2.014, 21.46], [-18.292, 2.262, 21.241], [-5.146, 2.125, 21.331], [-15.118, 2.178, 21.352], [-3.212, 5.183, 20.394], [-13.357, 5.042, 21.512], [-6.786, 4.594, 23.068], [-16.68, 4.879, 23.09], [-1.662, 2.721, 22.562], [-11.903, 2.008, 23.181], [-4.216, 2.818, 24.001], [-14.219, 3.525, 23.832], [-19.17, 3.689, 23.601], [-9.433, 3.348, 23.761]]}}], "notes_on_the_results": {"notes": ["in cells 1 and 3 the two interfaces together are rich in the semiconductor's anions, as the search could choose among a face's endings and add atoms; a real contact with fewer to draw on could have another barrier", "the chemical potentials given are in the middle of the range that the two crystals allow; the search could add or remove atoms at those, as if from a reservoir, and the interface energy includes what that gained; had the two crystals been their only source, with pure elements left over, the same cells would give about 0.8 J/m², or less if those elements reacted in turn", "in 2 of its 3 cells the two crystals have mixed, so the interface isn't abrupt: the barrier there is that of the mixed layer found, and not of the contact's own crystal and face, and the interface energy includes the heat of that reaction, as far as this thin cell and short search let it go"]}, "run_times": ["structure search with the learned potential PET-MAD, 3 runs (143 to 195 atoms): 505 to 727 s each on 16 vCPUs (AMD EPYC).", "r²SCAN relaxation in our DFT code (143 atoms): 319 s on 16 vCPUs (Intel Xeon).", "r²SCAN single point in our DFT code (143 atoms): 782 s on 16 vCPUs (AMD EPYC).", "r²SCAN relaxation in our DFT code, 2 runs (190 to 195 atoms): 111 to 317 s each on 60 vCPUs (AMD EPYC).", "r²SCAN single point in our DFT code, 2 runs (190 to 195 atoms): 238 to 259 s each on 60 vCPUs (AMD EPYC)."]}